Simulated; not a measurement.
{"formula": "FeAlO3", "space_group": "Pna2_1", "property": "orbital make-up of the electronic states", "method": {"name": "r²SCAN+U (U = 2.5 eV on Fe), with Löwdin's projections of the states", "program": "our DFT code", "known_error": "In our tests on eleven compounds of Cr to Ni, VASP's U, which acts on other orbitals than our DFT code's, gave the d states 1 to 9 points more of the valence edge, in one made the lowest empty state another band's, and moved the d states' centre up by up to 0.4 eV and the anion's p down by up to 0.6 in the five where those were compared, while another choice of orbitals often changes a share by 10 to 60% of itself."}, "notes": ["Our DFT code projects the states on free atoms' orbitals, made orthogonal by Löwdin's method, and our own script averages over energy, so counts and shares are approximate.", "A shell's centre is the mean energy of the middle 80% of its filled states, over all its element's atoms, and its marks are the means around their 10% and 90% points. Its count includes its share of the bonds, so a formally empty shell has one too.", "What a shell has below the lowest energy that is counted, as in the 2s bands of N, O and F, is left out, so its count can be short.", "Energies are from the valence-band top, and states are counted down to −12 eV. A shell may have gaps between its marks, so its centre is a mean and needn't be a level. Weight in a distant band can pull a mark far out, and the centre too.", "The U lowers the filled states of the shell that it acts on and raises the empty ones, so these figures depend on its size.", "The shares of the highest filled and the lowest empty state are means over any states that are degenerate with them. Those within 0.3 eV can differ, since a flatter band nearby can outweigh that state.", "The rest of the states lies in shells that aren't named, such as most elements' outer s, or in no orbital, as between the atoms. Most metals' empty p shells aren't projected on, so their neighbours' counts and shares take in part of that weight.", "The remaining notes are on the crystal's structure and ground state.", "In our tests on oxides, the gap in r²SCAN with a U missed measured ones by 0.5 eV on average, and was about as often too wide as too narrow.", "r²SCAN+U can choose the wrong magnetic order, or give one to a crystal that really has none."], "structure": {"cell": {"a": 4.976, "b": 8.562, "c": 9.287}, "sites": [["Fe", "4a", 0.1662, 0.0317, 0], ["Fe", "4a", 0.1843, 0.3498, 0.2189], ["Al", "4a", 0.1674, 0.345, 0.7964], ["Al", "4a", 0.181, 0.663, 0.9941], ["O", "4a", -0.0007, 0.1751, 0.8555], ["O", "4a", 0.0008, 0.5103, 0.8701], ["O", "4a", 0.0134, 0.8208, 0.8823], ["O", "4a", 0.1466, 0.3334, 0.6041], ["O", "4a", 0.1639, 0.6687, 0.6272], ["O", "4a", 0.1648, 0.0062, 0.5995]], "relaxed_in": "r²SCAN+U (U = 2.5 eV on Fe)", "starting_structure": "a calculated one from the Materials Project"}, "values": {"filled_shells": {"Fe 3d": {"electrons_per_atom": 5.7, "centre_eV": -5.56, "lower_mark_eV": -7.0, "upper_mark_eV": -1.6}, "Al 3p": {"electrons_per_atom": 0.7, "centre_eV": -4.42, "lower_mark_eV": -6.6, "upper_mark_eV": -2.3}, "O 2p": {"electrons_per_atom": 5.2, "centre_eV": -3.14, "lower_mark_eV": -6.1, "upper_mark_eV": -0.9}}, "shares_within_0.3_eV_of_the_valence_band_top_percent": {"O 2p": 74, "Fe 3d": 23, "the rest": 3}, "shares_within_0.3_eV_of_the_conduction_band_bottom_percent": {"Fe 3d": 90, "O 2p": 8, "the rest": 1}, "shares_of_the_highest_filled_state_percent": {"O 2p": 74, "Fe 3d": 23, "the rest": 2}, "shares_of_the_lowest_empty_state_percent": {"Fe 3d": 90, "O 2p": 7, "Al 3p": 1, "the rest": 2}}, "ground_state": {"method": "r²SCAN+U", "program": "our DFT code", "energy_above_hull_meV_per_atom": 21, "magnetic_order": "ferrimagnetic"}, "notes_on_the_results": {"notes": ["The remaining notes are on the crystal's structure and ground state.", "Its opposed Fe moments are equal, as in an antiferromagnet, and it counts as ferrimagnetic only because no symmetry relates their sites."]}, "run_times": {"this_property": ["Our DFT code, r²SCAN+U single point with density of states (40 atoms, 45 k-points, 462-point k-mesh for the density of states, spin-polarised): 4.5 min on 16 vCPUs (AMD EPYC)."]}}